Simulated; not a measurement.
{"formula": "SrAu2P", "space_group": "I-4m2", "property": "Bader charges", "method": {"name": "r²SCAN, with Bader's analysis of the density", "program": "our DFT code", "known_error": "In our tests on over 100 crystals, our DFT code's and VASP's mean charges of an element differed by 0.01 e in the median, and by about 0.3 e at most, in perchlorates, where our DFT code's match a calculation with all the electrons."}, "notes": ["A Bader charge is not an oxidation state: in a salt it's usually smaller, and in an alloy it also counts how the atoms share the space.", "Our own script averages the atoms' charges, and gives any maximum of the density on a bond between two like atoms of a non-metal or metalloid to those atoms.", "Electrons between the atoms, as in an electride, count as an atom's unless the density has a maximum there.", "The values leave out spin–orbit coupling."], "values": {"mean_charges_e": {"Sr": 1.47, "Au": -0.56, "P": -0.35}, "mean_basin_volumes_Å3": {"Sr": 18.6, "Au": 27.7, "P": 18.1}}, "structure": {"cell": {"a": 4.38, "c": 9.604}, "sites": [["Sr", "2a", 0, 0, 0], ["Au", "4e", 0, 0, 0.3533], ["P", "2c", 0, 0.5, 0.25]], "relaxed_in": "r²SCAN", "starting_structure": "a calculated one from the Alexandria database"}, "ground_state": {"method": "r²SCAN", "program": "our DFT code", "energy_above_hull_meV_per_atom": 45, "magnetic_order": "none"}, "run_times": {"this_property": ["Our DFT code, r²SCAN single point with Bader charges (4 atoms, 2,304 k-points): 13 s on 4 vCPUs (AMD EPYC)."]}}